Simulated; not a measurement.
{"formula": "Zn2TiO4", "space_group": "P4_322", "property": "a calculation that gave no result", "of": {"calculation": "a search for hops in a learned potential", "settings": {"ion": "O", "by": "interstitial"}}, "method": {"name": "a search for hops in a learned potential, for the crystal as relaxed in r²SCAN", "program": "UPET 0.3.1, and the DFT code"}, "notes": ["The remaining notes are on the crystal's structure and ground state.", "The gap in r²SCAN is typically 20 to 30% too narrow, by our tests."], "structure": {"cell": {"a": 5.999, "c": 8.38}, "sites": [["Zn", "4a", 0, 0.2432, 0], ["Zn", "4c", 0.2534, 0.2534, 0.625], ["Ti", "4b", 0.5, 0.2376, 0], ["O", "8d", 0.0244, 0.2646, 0.2503], ["O", "8d", 0.265, 0.4844, 0.0168]], "relaxed_in": "r²SCAN", "starting_structure": "a measured one from the Crystallography Open Database"}, "ground_state": {"method": "r²SCAN", "program": "dft", "energy_above_hull_meV_per_atom": 13, "magnetic_order": "none"}, "notes_on_the_results": {"notes": ["No barrier is given for interstitial O, since the search in the learned potential failed to reach the saddle of a hop that may decide the barrier, and a second search, in PET-OMat, gave no sound path either. So DFT had no sound path to calculate. The search ran in the learned potential PET-MAD, in a supercell of 56 atoms that repeats every 8.5 Å, with the crystal's lattice held. The interstitial and its saddles were then relaxed again in a cell of 280 atoms (15.8 Å), whose energies are given. The potential has no notion of charge. The interstitial can rest in several forms. Form A is at (0.08, 0.21, 0.33), with 1 Ti at 2.00 Å, 2 Zn at 2.00 to 2.32 Å and 1 O at 1.47 Å. Form B, which is 0.28 eV higher, is at (0.11, 0.52, 0.01), with 2 Zn at 2.02 to 2.25 Å, 1 Ti at 2.04 Å and 1 O at 1.47 Å. Form C, which is 0.27 eV higher, is at (0.32, 0.01, 0.60), with 1 Ti at 1.95 Å, 1 Zn at 1.95 Å and 1 O at 1.43 Å. Form D, which is 0.35 eV higher, is at (0.43, 0.21, 0.32), with 2 Zn at 2.03 to 2.21 Å, 1 Ti at 2.06 Å and 1 O at 1.47 Å. Form E, which is 0.35 eV higher, is at (0.30, 0.64, 0.03), with 1 Ti at 1.95 Å, 1 Zn at 1.95 Å and 1 O at 1.42 Å. Energies are counted from the interstitial's lowest form. The interstitial's lowest hops are one from form C to form C, in which 2 atoms move together, by 2.93 and 0.92 Å, with its saddle at 0.41 eV; one from form D to form E, in which 2 atoms move together, by 0.94 and 0.85 Å, at 0.43 eV; one from form B to form E, in which 2 atoms move together, by 0.94 and 0.93 Å, at 0.64 eV; one from form B to form D, in which 2 atoms move together, by 0.93 and 0.85 Å, at 0.64 eV; one from form A to form D, in which 2 atoms move, but not in step, by 3.25 and 0.85 Å, at 1.04 eV. Of 80 candidate hops, 21 were followed to a saddle. As the potential relaxes them, without DFT, the hops that it followed to a saddle cross the crystal along c at 0.41 eV, which is at best an upper limit. That figure doesn't count as a value. Halfway along, and roughly relaxed by the potential in the smaller cell, 3 hops whose saddles weren't reached lie at 0.19 eV, 0.39 eV and 0.43 eV. The search broke down there, so that is no result. Their bands had their highest images at 8.02 eV, 9.55 eV and 6.19 eV when given up, which is no result either. The search was then repeated with PET-OMat as the potential. As the potential relaxes them, without DFT, the hops that it followed to a saddle cross the crystal in all three directions at 0.83 eV, which is at best an upper limit. That figure doesn't count as a value. Halfway along, and roughly relaxed by the potential in the smaller cell, 5 hops whose saddles weren't reached lie at 0.18 eV, 0.30 eV, 0.32 eV, 0.41 eV and 0.42 eV. The search broke down there, so that is no result. Their bands had their highest images at 12.55 eV, 7.82 eV, 9.53 eV, 18.01 eV and 1.15 eV when given up, which is no result either. Every barrier, place, length and energy here, but the perfect crystal's, comes from structures that the learned potential relaxed and DFT didn't. Fixed settings of the search for hops, unless a run says otherwise: BFGS relaxes the defect's forms to 0.015 eV/Å or for 150 steps, whichever comes first. Each hop is first relaxed halfway along, in up to 5 of the roomiest ways past the atoms in between. Only hops that may bear on a barrier, and a few more, get a band, by one of those ways. Another way gets one only if its middle lies below that band's top, so a lower way can be missed. A band starts with 5 to 9 images between its ends, and has springs of 1 eV/Å² and the improved tangent. FIRE moves it to 0.3 eV/Å or for 25 steps, and then, with its top image climbing and looser limits for the others, to 0.04 eV/Å or for 80 steps. A band that passes a resting place is split there. A top image that hasn't settled is then moved on its own, by BFGS. A hop is given up if its ends relax to other places, if over 0.12 eV/Å is left on its top image, or if an atom jumps over 2.2 Å between images. In a larger cell BFGS relaxes each form and saddle to 0.01 eV/Å or for 110 steps, with a saddle kept from moving along its band. Any band still running 120 minutes into the search is stopped, and so is any relaxation at 180 minutes. Within one search, any second potential only recalculates the energies, with no atom moved, and its figures aren't given here."]}, "run_times": {"this_calculation": ["The learned potential PET-MAD, relaxations and nudged elastic bands for an interstitial's hops, then single points of the smaller cell in PET-OMat (57 atoms, at least 21 paths, minima and saddles relaxed again with 281 atoms): 2.1 h on 16 vCPUs (AMD EPYC).", "The learned potential PET-OMat, relaxations and nudged elastic bands for an interstitial's hops, then single points of the smaller cell in PET-MAD (57 atoms, at least 30 paths, minima and saddles relaxed again with 281 atoms): 2.1 h on 16 vCPUs (AMD EPYC).", "Together these used 68 vCPU-hours."]}}